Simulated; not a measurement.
{"formula": "KBa3BiO6", "space_group": "R-3c", "property": "refractive index and optical absorption", "method": {"name": "r²SCAN by independent particles, moved to HSE06's gap, without excitons, local fields, phonons or spin–orbit coupling", "program": "dft", "known_error": "In our tests on 54 crystals with direct gaps over 1.2 eV, it missed the refractive index measured below the gap by 3% on average, while Abbe numbers were about a quarter too high, and absorption near the edge was often only half the measured."}, "notes": ["If p, d or f levels of Bi form a band edge, spin–orbit coupling mixes them, which can brighten a weak or forbidden transition, though not one that parity forbids.", "The onsets share the error of HSE06's gap. In our tests on 150 semiconductors to which it gave 1 to 4 eV, HSE06 missed the measured gap by 0.3 eV on average, and was up to about 1 eV too narrow in ionic ones.", "The remaining notes are on the crystal's structure and ground state.", "The gap in r²SCAN is typically 20 to 30% too narrow, by our tests."], "structure": {"cell": {"a": 10.385, "c": 12.79}, "sites": [["K", "6a", 0, 0, 0.25], ["Ba", "18e", 0.3517, 0, 0.25], ["Bi", "6b", 0, 0, 0], ["O", "36f", 0.023, 0.1806, 0.4051]], "relaxed_in": "r²SCAN", "starting_structure": "a guess, made by putting other elements into another crystal's structure, and relaxing or resizing it with learned potentials"}, "values": {"refractive_index_at_long_wavelengths": 1.97, "electronic_permittivity": 3.86, "refractive_index_at_589_nm": 2.03, "refractive_index_at_589_nm_by_polarisation": {"across c": 2.03, "along c": 2.01}, "birefringence_at_long_wavelengths": 0.014, "birefringence_at_589_nm": 0.019, "abbe_number": 21, "onset_of_direct_absorption_at_1_per_μm_eV": 3.52, "onset_above_band_gap_eV": 0.25, "onset_of_direct_absorption_at_10_per_μm_eV": 3.93, "direct_absorption_at_589_nm_per_μm": 0, "efficiency_of_an_ideal_solar_cell_0.5_μm_thick_by_direct_absorption_percent": 1.2}, "ground_state": {"method": "r²SCAN", "program": "dft", "energy_above_hull_meV_per_atom": 0, "magnetic_order": "none"}, "notes_on_the_results": {"notes": ["Every transition is moved up by 0.99 eV, which makes the least direct gap 3.36 eV, as in HSE06. The band gap in HSE06 is 3.27 eV, and without phonons nothing is absorbed between the two.", "The transition across r²SCAN's least direct gap, at Γ, is forbidden or nearly so: its Kane energy 2|p|²/m is under 0.01 eV. The first transition at that point whose mean Kane energy is 1 eV or more lies 0.18 eV higher.", "The polarisations' onsets lie close together: their spread, from where one reaches 1 per μm to where all do, is 0.06 eV.", "Up to 10 eV, the mean ε₂, smoothed by 0.1 eV, has peaks of 2.7 at 4.4 eV, 8.0 at 7.1 eV and 4.7 at 8.0 eV."]}, "run_times": {"this_property": ["HSE06 single point with band energies (22 atoms, 3×3×3 k-mesh, bands at 3 k-points): 80 s on 16 vCPUs (Intel Xeon).", "r²SCAN single point with independent-particle optics (22 atoms, 54 k-points, 199 bands, k·p interpolation between the k-points): 1.8 min on 4 vCPUs (Intel Xeon).", "r²SCAN single point with independent-particle optics (22 atoms, 54 k-points, 1 k-point for the optics, 64 empty bands): 42 s on 4 vCPUs (Intel Xeon).", "Together these used 31 vCPU-minutes."]}}